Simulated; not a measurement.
{"formula": "K2AgSb3O9", "space_group": "Pn-3", "property": "point defect", "of": {"defect": "O vacancy", "site": ["O", "12f", 0.612, 0.25, 0.25]}, "method": {"name": "r²SCAN supercell at one k-point, searched from several starting structures in PBEsol, corrected for its size, and set against HSE06's band edges", "program": "VASP 6.6.1, with our DFT code for the band edges and the permittivity, and pydefect 0.10.1 for the correction", "known_error": "Seven anion vacancies' levels were 0.6 eV from measured ones on average; formation energies were 0.5 eV off for Schottky and Frenkel pairs, nearly all in halides, and a like calculation of neutral oxygen vacancies was 0.8 eV off."}, "notes": ["Charges from +2 to 0 were calculated, in a supercell of 60 atoms whose images lie 9.5 Å apart. There, at one mean-value k-point, away from Γ, VASP relaxed seven defect structures with PBEsol, and then, with r²SCAN, the best at each charge that the defect held. A relaxation stops, often at its first step in the second functional, once it is predicted to gain under 4 meV more in the first or 8 meV in the second, and that gain is counted. One that runs out of steps may have up to 50 meV left. The size correction (after Kumagai and Oba) uses a static permittivity of 9.4. Of two sites it is on the one that is lowest at a charge of +2, by 0.09 eV in PBEsol. Its other charges were started only there, and on another site its levels may differ.", "The remaining notes are on the crystal's structure and ground state.", "r²SCAN puts Cu's and Ag's filled d levels too high, so such a compound's gap is typically 0.8 to 1.5 eV too narrow, and can close.", "With spin–orbit coupling a gap in r²SCAN is usually too narrow, so it needn't be nearer the real one than the gap without."], "caution": "Some of these results are doubtful; see the notes after them.", "values": {"host_band_gap_eV": 2.92, "stable_charges": [2, 1, 0], "further_charges_may_be_stable": true, "transition_levels": [{"charges": "+2/+1", "above_valence_band_eV": 1.49, "below_conduction_band_eV": 1.43}, {"charges": "+1/0", "above_valence_band_eV": 1.72, "below_conduction_band_eV": 1.2}], "formation_energy_with_fermi_level_at_valence_band_top_eV": {"+2": -0.4, "+1": 1.09, "0": 2.81}, "formation_energy_with_fermi_level_in_mid_gap_eV": 2.51, "growth_for_these_energies": {"favours_the_defect": "most", "chemical_potentials_from_elements_at_0_K_eV": {"O": -1.15}, "in_equilibrium_with": ["elemental Ag", "solid KSbO₃ from the Materials Project", "solid KSb₅O₁₃ from the Materials Project"]}, "opposite_growth": {"chemical_potentials_from_elements_at_0_K_eV": {"O": -1.1}, "in_equilibrium_with": ["O₂ gas at 1000 K and 1 bar"], "adds_to_formation_energy_eV": 0.05}, "unpaired_electrons": {"+2": 0, "+1": 1, "0": 0}, "capture_of_a_carrier": {"charge_before": 1, "captures": "hole", "zero_phonon_line_eV": 1.49, "relaxation_energy_eV": 1.19, "mean_phonon_energy_meV": 43, "huang_rhys_factor": 27.6, "classical_barrier_to_nonradiative_capture_eV": 0.02, "emission_peak_if_radiative_eV": null, "emission_width_at_300_K_eV": null}}, "structure": {"origin_choice": 2, "cell": {"a": 9.528}, "sites": [["K", "8e", 0.3976, 0.3976, 0.3976], ["Ag", "4b", 0, 0, 0], ["Sb", "12g", 0.0912, 0.75, 0.25], ["O", "12f", 0.612, 0.25, 0.25], ["O", "24h", 0.0393, 0.0897, 0.7506]], "relaxed_in": "r²SCAN", "starting_structure": "a guess, made by putting other elements into another crystal's structure, and relaxing or resizing it with learned potentials"}, "ground_state": {"method": "r²SCAN", "program": "our DFT code", "energy_above_hull_meV_per_atom": 0, "magnetic_order": "none"}, "notes_on_the_results": {"notes": ["Aligned by the mean electrostatic potential, HSE06's valence-band top lies 0.93 eV below r²SCAN's, and its conduction-band bottom 0.31 eV above r²SCAN's, whose gap is 1.67 eV with the supercell's settings. These values leave out spin–orbit coupling, which narrows the ground state's gap by 0.10 eV. Unless it is said below, a deep level stays put while those edges move, so its depth changes by that edge's shift.", "At a charge of +2, its 2 nearest Sb (at first 2.00 Å away) move about 0.2 Å outwards. At a charge of +1, with one unpaired electron and 37% of the atoms' spin on one O and one Sb, its 2 nearest Sb (at first 2.00 Å away) move about 0.1 Å outwards. At a charge of 0, its 2 nearest Sb (at first 2.00 Å away) move by under 0.05 Å on average.", "At a charge of +1 the defect can capture a hole from the valence-band top, which frees 1.49 eV. The atoms then move, by 3.2 amu^½ Å in mass-weighted distance, and give 1.19 eV to phonons, so the emission peaks at 0.29 eV. Of that relaxation, 0.31 eV is the correction for the cell's size, mostly for the ions' polarisation beyond it. The motion and its forces are only those within the cell. By the forces that set off that motion, the phonons' mean energy is 43 meV, and so the Huang–Rhys factor is 28. That makes the band 0.53 eV wide at half its height in the cold, and 0.65 eV at 300 K. The two states' parabolas cross 0.02 eV up, which is the classical barrier to capture without light. Any error in HSE06's gap passes into these energies. Stiff modes rule the phonons' mean energy, so the Huang–Rhys factor is a lower bound. By these energies so much of what the capture frees goes to phonons that it would hardly give light, so its peak and width are only for information. The hole is taken from its band's edge, though by this method it first traps itself in this crystal, by 0.88 eV, which would lower the zero-phonon line by as much. In our tests in GaN, this method's emission peaks were 0.15 to 0.9 eV too low.", "No run was made at a negative charge, since the search stops where PBEsol shows no level of the defect's own for more electrons, so such a state isn't ruled out.", "O₂ is taken as no richer than at 1000 K and 1 bar, and all else is at 0 K. With the Fermi level less than 0.20 eV above the valence-band top its energy is below zero, so it would form until it had pushed the Fermi level back.", "The charge +1 is stable by only 0.12 eV, which is within this method's error, so it may not be stable at all. HSE06 often makes so wide a gap too narrow, by a few tenths of an eV or, in the widest, by over 2 eV, so levels may lie further from one edge or both than is given, and one just inside the true gap may be missed. The edges' error also passes into the formation energies of charged states, and of those with a shallow or localised carrier.", "The remaining notes are on the crystal's structure and ground state.", "The ground state's band edges weren't searched for again with spin–orbit coupling, so its gap with that may be too wide."]}, "run_times": {"this_property": ["Our DFT code, r²SCAN single point (60 atoms, 3×3×3 k-mesh): 11 s on 16 vCPUs (Intel Xeon).", "Our DFT code, HSE06 single point (60 atoms, 2×2×2 k-mesh): 3.0 min on 32 vCPUs (Intel Xeon).", "Our DFT code, r²SCAN single point with band energies (60 atoms, 3×3×3 k-mesh, bands at 4 k-points): 13 s on 16 vCPUs (Intel Xeon).", "Our DFT code, r²SCAN DFPT Γ-point phonons, permittivity and Born charges with their ground state (60 atoms, 3×3×3 k-mesh, further k-points of its own for the field's response): 6.6 min on 16 vCPUs (Intel Xeon).", "pydefect, finite-size charge corrections, 9 runs: 2 to 3 s each on 4 vCPUs, summing to 23 s.", "Its runs, timed or not, include those on the perfect crystal, and any on an element, but not those behind its hull of competing phases."]}}